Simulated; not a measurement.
{"property": "migration barrier of a dopant or an impurity", "host": "TiO2", "host_structure": "rutile", "guest": "K", "defect": "interstitial K", "charge": 1, "unpaired_electrons": 0, "choice_of_charge": "Only this charge was tried. It needn't be the stable one at a given Fermi level.", "definition": "The highest point of the lowest path that was found on which the guest can travel without end in at least one direction, counted from the defect's lowest form (a form is a relaxed local minimum), at a fixed charge and spin. As for diffusion in equilibrium, the path needn't pass through that form, though a guest that starts there has to get out of it first. The guest may take a host atom's site while that atom stays beside it (within 3.3 Å for the lowest form, unless the path has a lower one, and about 4.5 Å on the way, or 0.3 Å more in the larger cell). It leaves out the energy to form the defect, and any trapping at others.", "method": "Plane-wave PAW DFT in our DFT code, on the host's r²SCAN lattice, with the supercell fixed and all atoms free. Forms were relaxed from many starts and joined by climbing-image elastic bands, in r²SCAN at 420 eV, in 72 sites with one mean-value k-point. The search then went on from its low forms and hops in 270 sites with one mean-value k-point. In all it took 94 relaxations and 77 bands in r²SCAN. r²SCAN's barrier is from single points on the deciding structures, at 520 eV with 2×2×2 k-points. HSE06's adds to each of those the change from r²SCAN to HSE06 in the 72-site cell, where both relaxed the forms and the bands. HSE06 had no search of its own. The barrier has no spin polarisation. Single points at 420 eV, with the searches' k-points, then tested the lowest form and the highest saddle against r²SCAN's triplet and, if that lay under 2.5 eV above, against a start with opposite spins. Warnings about magnetism can come from those. A charged cell has a uniform background, and no correction, which would nearly cancel in a barrier. There is no zero-point, thermal, spin–orbit or added dispersion term.", "known_errors": "Against measured barriers of interstitials, r²SCAN missed 13 in covalent semiconductors, mostly silicon, by 0.11 eV on average (at worst 0.75 too low); 5 of H, Li and He in TiO₂, SnO₂ and In₂O₃ by 0.42 eV on average (at worst 1.15 too low); and 10 loosely measured ones, most in nitrides, by 0.43 eV on average (at worst 1.15 too low). HSE06 did about as well. None was of a halogen or in HfO₂, ZrO₂ or Al₂O₃, and a measured barrier can include trapping or be along a harder direction. The search can miss a lower form or path. A second one, with other random starts and twice the effort, moved 3 of 97 barriers by over 0.1 eV. VASP, on the same structures, came within 0.02 eV of 18 r²SCAN barriers of closed-shell defects in hosts with a gap, on average, and 0.11 at worst.", "migration_barrier_eV": {"r2SCAN": 1.56, "HSE06": 1.52}, "r2SCAN_barrier_is_for_travel": "along [0 0 1]", "directions": {"about": "These are r²SCAN's as relaxed, and those by extent count from form A. Directions and planes are in the conventional cell, and stand for their equivalents, which together may span more dimensions than one path does. All but the lowest had a lighter search, and so are upper bounds.", "r2SCAN_barriers_by_extent_of_travel_eV": {"along [0 0 1]": 1.56, "in all three dimensions": 1.67}}, "path": {"about": "Structures and energies here are r²SCAN's as relaxed, before the final single points, and energies count from form A. A letter stands for all of a form's copies by symmetry, and a hop may be taken either way. Up to five of the lowest forms are listed, with those on the path. Other atoms than those named may lie well off their sites.", "forms": {"A": {"r2SCAN_energy_eV": 0.0, "is": "K between the sites, with a displaced Ti atom 3.0 Å from it. Nearest to the guest are 3 O at 2.27 to 2.28 Å and 3 O at 2.56 to 2.70 Å."}, "B": {"r2SCAN_energy_eV": 0.02, "is": "K 0.9 Å from a site of Ti, with a displaced Ti atom 2.9 Å from it. Nearest to the guest are 3 O at 2.20 to 2.23 Å and 4 O at 2.60 to 2.63 Å."}, "C": {"r2SCAN_energy_eV": 0.22, "is": "K 0.5 Å from a site of Ti, with a displaced Ti atom 3.0 Å from it. Nearest to the guest are 6 O at 2.25 to 2.54 Å."}, "D": {"r2SCAN_energy_eV": 0.94, "is": "K between the sites, with a displaced Ti atom 2.9 Å from it. Nearest to the guest are 3 O at 2.22 to 2.34 Å and 3 O at 2.54 to 2.72 Å."}, "E": {"r2SCAN_energy_eV": 1.03, "is": "K 1.0 Å from a site of Ti, with a displaced Ti atom 3.0 Å from it. Nearest to the guest are 3 O at 2.23 to 2.25 Å and 4 O at 2.55 to 2.72 Å."}, "F": {"r2SCAN_energy_eV": 1.28, "is": "K between the sites. Nearest to the guest are 4 O at 2.22 Å and 4 O at 2.66 Å."}, "G": {"r2SCAN_energy_eV": 1.52, "is": "K between the sites. Nearest to the guest are 4 O at 2.26 to 2.29 Å, 3 O at 2.49 to 2.69 Å and 2 Ti at 2.64 to 2.70 Å."}}, "hops": [{"hop": 1, "between": ["F", "G"], "largest_moves": "Ti by 0.5 Å, O by 0.5 Å and K by 0.4 Å", "r2SCAN_energies_along_it_eV": [1.28, 1.31, 1.42, 1.51, 1.52]}, {"hop": 2, "between": ["G", "G"], "largest_moves": "K by 0.9 Å", "r2SCAN_energies_along_it_eV": [1.52, 1.54, 1.56, 1.54, 1.52], "is_the_highest": true}], "a_sequence_of_hops_that_repeats": [1, 2, 1], "at_the_highest_saddle": "Nearest to the guest are 6 O at 2.28 to 2.36 Å and 3 Ti at 2.61 to 2.79 Å.", "r2SCAN_top_of_the_lowest_path_found_that_passes_through_A_as_relaxed_eV": 1.67, "in_HSE06": "Its value is from another path than this one, which comes close in r²SCAN."}, "r2SCAN_as_relaxed_by_sites_in_the_supercell_eV": {"72": 1.45, "270": 1.56, "72, for the larger cell's form and saddle": 1.45}, "structures": {"about": "The cells are the host's r²SCAN ones. The atoms are those within 4.5 Å of the guest, in Å from it, as r²SCAN relaxed them. The saddle needn't lie beside the lowest form.", "space_group": "P4_2/mnm (136)", "conventional_cell_ang": [[4.597, 0.0, 0.0], [0.0, 4.597, 0.0], [0.0, 0.0, 2.953]], "supercell_ang": [[13.791, 0.0, 0.0], [0.0, 13.791, 0.0], [0.0, 0.0, 14.767]], "lowest_form": ["K 0.00 0.00 0.00", "O 2.27 -0.11 0.00", "O -1.26 0.16 1.90", "O -1.26 0.16 -1.90", "O -1.54 -2.04 0.00", "O 0.73 2.16 1.45", "O 0.73 2.16 -1.45", "O -1.71 2.44 0.00", "O 0.78 -2.49 -1.44", "O 0.78 -2.49 1.44", "Ti 0.00 3.05 0.00", "Ti 2.35 -1.31 1.52", "Ti 2.35 -1.31 -1.52", "Ti -0.19 1.12 -2.92", "Ti -0.19 1.12 2.92", "Ti -2.51 -1.20 1.48", "Ti -2.51 -1.20 -1.48", "O 1.35 -0.27 -2.88", "O 1.35 -0.27 2.88", "O -3.32 -0.28 0.00", "Ti -0.13 -3.55 0.00", "O 3.09 -2.33 0.00", "O 3.12 2.45 0.00", "O -1.56 -2.16 -2.98", "O -1.56 -2.16 2.98", "O 3.81 0.04 -1.70", "O 3.81 0.04 1.70", "O -1.52 2.55 2.96", "O -1.52 2.55 -2.96", "Ti 4.16 0.83 0.00", "Ti 2.42 3.43 -1.57", "Ti 2.42 3.43 1.57"], "highest_saddle": ["K 0.00 0.00 0.00", "O 1.92 -1.23 0.00", "O -2.05 1.01 0.00", "O 1.31 1.32 -1.45", "O 1.31 1.31 1.45", "O -0.63 -1.74 -1.46", "O -0.63 -1.74 1.46", "Ti 0.49 2.56 0.00", "Ti -2.30 -0.27 -1.55", "Ti -2.30 -0.27 1.55", "Ti 0.34 -2.88 0.00", "O -1.10 0.62 -2.83", "O -1.10 0.62 2.83", "O -2.86 -1.28 0.00", "Ti 2.78 -0.32 1.47", "Ti 2.78 -0.32 -1.47", "O -0.55 3.01 -1.48", "O -0.55 3.01 1.48", "Ti 0.37 1.97 -2.89", "Ti 0.37 1.97 2.90", "O 1.71 -1.10 -2.91", "O 1.71 -1.10 2.91", "O 3.57 0.67 0.00", "Ti 0.25 -2.45 -2.91", "Ti 0.25 -2.45 2.91", "O 1.23 -3.47 1.52", "O 1.23 -3.48 -1.52", "O 1.80 3.67 0.00", "O -3.64 1.02 1.70", "O -3.64 1.02 -1.70", "O -1.08 -4.03 0.00", "Ti -3.89 1.92 0.00", "O -2.93 -1.16 -3.04", "O -2.93 -1.16 3.04"]}, "warnings_in_any_run_including_those_set_aside": {"cutoff_below_recommended": "The cutoff of 420 eV is below the recommended 500 eV.", "neb_electronic_states": "The barrier may be based on energies from two different electronic states.", "neb_end_point": "The last end point is at least 0.227 eV higher than another geometry on the same side of the energy maximum, so the barrier from this end point is underestimated.", "lost_moment": "An atom or the cell lost its initial magnetic moment.", "barrier_in_doubt": "The path is highest at an end point, so it has no barrier, to the accuracy of force_tolerance.", "no_starting_moments": "The calculation may have missed a lower-energy magnetic state."}, "run_times": ["a first look at one charge, with several r²SCAN relaxations side by side, in our DFT code (73 atoms): 153 s on 16 vCPUs (AMD EPYC).", "a stretch of the search, which is many r²SCAN relaxations and elastic bands, in our DFT code, 4 runs (73 to 271 atoms): 2,928 to 6,350 s each on 16 vCPUs (AMD EPYC).", "r²SCAN single point, in our DFT code, 2 runs (73 atoms): 14 to 16 s each on 16 vCPUs (AMD EPYC).", "r²SCAN single point, at the higher cutoff and on the finer mesh, in our DFT code, 6 runs (271 atoms): 316 to 388 s each on 16 vCPUs (AMD EPYC).", "relaxations in r²SCAN and then in HSE06, in our DFT code, 2 runs (73 atoms): 51 to 64 s each on 16 vCPUs (AMD EPYC).", "elastic bands in r²SCAN and then in HSE06, with their ends' relaxations, in our DFT code, 4 runs (73 atoms): 181 to 347 s each on 16 vCPUs (AMD EPYC).", "HSE06 single point, in our DFT code (73 atoms): 45 s on 16 vCPUs (AMD EPYC).", "r²SCAN single points that test a closed shell against spin-polarised states, in our DFT code, 3 runs (73 to 271 atoms): 35 to 804 s each on 16 vCPUs (AMD EPYC)."]}